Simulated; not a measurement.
{"formula": "K4TiO4", "space_group": "P-1", "property": "electric field gradients and quadrupole couplings", "method": {"name": "r²SCAN", "program": "dft", "known_error": "In our tests on 74 crystals, 83 quadrupole couplings of various elements lay typically 10% from the measured ones, and within 25% four times in five, though small ones can be far off."}, "notes": ["The gradients are for atoms at rest. Vzz is the tensor's principal value of largest size. A coupling is the size of eQVzz/h, for the isotope's tabulated quadrupole moment Q (Stone, IAEA, INDC(NDS)-0833, 2021). A site's number counts its element's sites in the structure's order.", "The remaining notes are on the crystal's structure and ground state.", "In a wide-gap oxide of Ti, V, Nb, Ta, Mo or W, the gap in r²SCAN is typically 0 to 15% below the measured edge of absorption, by our tests."], "caution": "Some of these results are doubtful; see the notes after them.", "structure": {"cell": {"a": 6.372, "b": 6.436, "c": 9.471, "alpha": 72.39, "beta": 79.99, "gamma": 66.83}, "sites": [["K", "2i", 0.2198, 0.4632, 0.1217], ["K", "2i", 0.2479, 0.2679, 0.5329], ["K", "2i", 0.2488, 0.9202, 0.3403], ["K", "2i", 0.2782, 0.009, 0.9399], ["Ti", "2i", 0.271, 0.6561, 0.7473], ["O", "2i", 0.0462, 0.7887, 0.8769], ["O", "2i", 0.1224, 0.6688, 0.5945], ["O", "2i", 0.4453, 0.3564, 0.8433], ["O", "2i", 0.4522, 0.833, 0.69]], "relaxed_in": "r²SCAN", "starting_structure": "a calculated one from the Materials Project"}, "values": {"sites": {"K1": {"Vzz_1e21_V_per_m2": 4.29, "asymmetry": 0.66, "isotope": "39K", "quadrupole_coupling_size_MHz": 6.25, "highest_NQR_line_MHz": 3.34}, "K2": {"Vzz_1e21_V_per_m2": -3.16, "asymmetry": 0.38, "isotope": "39K", "quadrupole_coupling_size_MHz": 4.61, "highest_NQR_line_MHz": 2.36}, "K3": {"Vzz_1e21_V_per_m2": 2.49, "asymmetry": 0.49, "isotope": "39K", "quadrupole_coupling_size_MHz": 3.63, "highest_NQR_line_MHz": 1.89}, "K4": {"Vzz_1e21_V_per_m2": 3.49, "asymmetry": 0.43, "isotope": "39K", "quadrupole_coupling_size_MHz": 5.08, "highest_NQR_line_MHz": 2.62}, "Ti": {"Vzz_1e21_V_per_m2": -1.94, "asymmetry": 0.99, "isotope": "49Ti", "quadrupole_coupling_size_MHz": 11.6, "highest_NQR_line_MHz": 2.23}, "O1": {"Vzz_1e21_V_per_m2": 0.64, "asymmetry": 0.61, "isotope": "17O", "quadrupole_coupling_size_MHz": 0.394, "highest_NQR_line_MHz": 0.111}, "O2": {"Vzz_1e21_V_per_m2": 1.06, "asymmetry": 0.85, "isotope": "17O", "quadrupole_coupling_size_MHz": 0.654, "highest_NQR_line_MHz": 0.177}, "O3": {"Vzz_1e21_V_per_m2": -1.06, "asymmetry": 0.34, "isotope": "17O", "quadrupole_coupling_size_MHz": 0.658, "highest_NQR_line_MHz": 0.193}, "O4": {"Vzz_1e21_V_per_m2": 1.01, "asymmetry": 0.43, "isotope": "17O", "quadrupole_coupling_size_MHz": 0.626, "highest_NQR_line_MHz": 0.182}}}, "ground_state": {"method": "r²SCAN", "program": "dft", "energy_above_hull_meV_per_atom": 0, "magnetic_order": "none"}, "notes_on_the_results": {"notes": ["Where the asymmetry is near 1, Vzz's sign and axis say little.", "The remaining notes are on the crystal's structure and ground state.", "Learned potentials relaxed some other structures of this formula and put them higher, and DFT didn't calculate them, so one may still be lower."]}, "run_times": {"this_property": ["r²SCAN single point with electric field gradients (18 atoms, 126 k-points): 17 s on 16 vCPUs (Intel Xeon)."]}}